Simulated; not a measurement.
{"formula": "Al2Te5", "space_group": "C2/m", "property": "surface energy and band edges", "of": {"face": "(0 0 1)", "termination": "half a plane of Te, with Te at 0.99 Å and AlTe at 3.17 Å beneath it as cut"}, "method": {"name": "r²SCAN+rVV10 on a slab, with HSE06 for the band edges that are marked so", "program": "dft", "known_error": "In our tests on ten faces, ionisation energies were on average 0.4 eV off in HSE06 and 0.8 in r²SCAN, and up to 1.1 and 1.7 too low (MgO), and seven faces' affinities 0.3 and 0.4 eV off on average, and up to 0.9 and 1.2; the surface energy is untested."}, "notes": ["Layers, chains or molecules can stay where the learned potential left them, with forces under the limit, so the outer atoms' moves are unsure.", "The cut leaves half of one plane on each side, and a face that ends in a whole plane can have very different values.", "The cut breaks 7.0 Te–Te (3.02 Å) bonds per nm², for the two new faces together.", "The slab is bare and stoichiometric. A learned potential (PET-OMat) chose its cut and starting positions, from which r²SCAN+rVV10 relaxed it, with its middle held. A reconstruction may have been missed.", "The values leave out spin–orbit coupling.", "The remaining notes are on the crystal's structure and ground state.", "Without spin–orbit coupling, a narrow gap in r²SCAN+rVV10 of a compound of Sb, Te, Hg or Tl can be too wide as well as too narrow."], "structure": {"cell": {"a": 13.705, "b": 4.168, "c": 9.945, "beta": 126.79}, "sites": [["Al", "4i", 0.3726, 0, 0.5972], ["Te", "2a", 0, 0, 0], ["Te", "4i", 0.182, 0, 0.607], ["Te", "4i", 0.4116, 0, 0.1242]], "relaxed_in": "r²SCAN+rVV10", "starting_structure": "a calculated one from the Materials Project", "slab": {"atoms": 42, "thickness_A": 23.9, "surface_cell": {"a": 7.16, "b": 8.34, "gamma": 73.1}}}, "values": {"surface_energy_J_per_m2": 0.25, "ionisation_energy_eV": 5.14, "electron_affinity_eV": 3.97, "ionisation_energy_hse06_eV": 5.3, "electron_affinity_hse06_eV": 3.87, "gap_at_face_eV": 1.17, "tensile_surface_stress_averaged_over_directions_N_per_m": 0.1, "outer_atoms_move_out_from_slab_middle_A": {"Te": -0.32}}, "ground_state": {"method": "r²SCAN+rVV10", "program": "dft", "energy_above_hull_meV_per_atom": 0, "magnetic_order": "none"}, "run_times": {"this_property": ["The learned potential PET-OMat, first guess at the structure, which DFT may not use (7 atoms): 13 s on 4 vCPUs (AMD EPYC).", "The learned potential PET-OMat, screening and relaxations of candidate slabs, 3 runs (at most 128 atoms): from 39 s (1 face) to 4.5 min (14 faces) on 16 vCPUs, summing to 6.3 min.", "r²SCAN+rVV10 relaxation in a fixed cell, 6 runs (cell with vacuum): from 12 s (14 atoms, 8 k-points, 4 steps) to 52 s (70 atoms, 4 k-points, 5 steps) on 16 vCPUs (AMD EPYC), summing to 2.9 min.", "r²SCAN+rVV10 single point, 4 runs: from 8 s (7 atoms, 60 k-points) to 16 s (14 atoms, 15 k-points, cell with vacuum) on 4 vCPUs (AMD EPYC), summing to 47 s.", "r²SCAN+rVV10 single point, 8 runs: from 7 s (14 atoms, 36 k-points) to 43 s (70 atoms, 6 k-points, cell with vacuum) on 16 vCPUs (AMD EPYC), summing to 2.6 min.", "r²SCAN+rVV10 single point with band energies, 3 runs (cell with vacuum): from 25 s (21 atoms, 15 k-points, bands at 35 k-points) to 2.6 min (70 atoms, 6 k-points, bands at 17 k-points) on 16 vCPUs (AMD EPYC), summing to 3.8 min.", "r²SCAN+rVV10 single point with band energies, 2 runs (7 atoms, bands at 1 k-point): 6 s (36 k-points) and 7 s (81 k-points) on 4 vCPUs (AMD EPYC).", "HSE06 single point with band energies (7 atoms, 81 k-points, bands at 8 k-points): 24 s on 16 vCPUs (AMD EPYC).", "HSE06 single point, 3 runs (cell with vacuum): from 18 s (14 atoms, 6 k-points) to 2.1 min (42 atoms, 4 k-points) on 16 vCPUs (AMD EPYC), summing to 3.3 min.", "Together these used 5.2 vCPU-hours.", "These runs were for 3 cuts of its faces together."]}}